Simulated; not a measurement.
{"material": "amorphous As₁₄Sn₁₁Te₇₅", "nominal_atomic_percent": {"As": 14.0, "Sn": 11.0, "Te": 75.0}, "how_its_cells_were_made": "A learned potential (a NEP) cooled 6 melts of about 100 atoms (starting temperature 1200 K) at 0.7 K/ps, under 0.3 GPa, and another, PET-MAD, annealed them. VASP, in r²SCAN+rVV10 without spin, then relaxed each glass's atoms and volume at 0 K. The melts were cooled under a load, which was chosen to bring six trial glasses near their measured densities. So fast a quench leaves more disorder than a real glass has, and the composition may really crystallise or unmix.", "cells": 6, "density": {"method": "The volume that VASP's r²SCAN+rVV10 gave after the learned potential's quench.", "known_error": "It was about 4% under the measured density in 32 chalcogenide glasses and films.", "g_per_cm3": 5.72}, "thermal_conductivity": {"method": "Calculated by the harmonic theory of Allen and Feldman, in r²SCAN+rVV10 without spin, by our plane-wave PAW DFT code. That relaxed each cell's atoms again at its volume, to 0.003 eV/Å, and found its force constants by perturbation theory, at 300 eV and Γ. They were interpolated to 4×4×4 wavevectors. The long-ranged forces of the Born charges are left out in every cell, where the filled and empty levels at that k-point, which may be a defect's, lie within 0.5 eV, and the levels there are smeared by 0.05 eV. A mode's diffusivity sums its couplings to the others by the heat flux, and we gave that sum's delta function a Gaussian's standard deviation of 0.26 to 0.27 meV, which is four spacings of the lower half of the modes. The modes have Bose–Einstein statistics, and the structure is frozen at every temperature. Anharmonicity, the long free paths of sound waves, any electrons' heat and a film's interfaces are left out.", "known_error": "It usually reads low, and it failed its check on changes. For about 35 chalcogenide glasses and films at room temperature, it gave a median of about 0.75 of the measured value, and 0.6 to 1.15 for eight in ten. Most bulk selenides read about 0.7, as did Ge₂Sb₂Te₅, the best-measured film, while one laboratory's films and two Te-rich glasses mostly read high. It followed the changes among bulk Ge–Ga–Se glasses, but among like tellurides it did worse than assuming none. Other temperatures are unchecked, and many such glasses soften or crystallise below 600 K.", "numerical_tests": "In tests on about ten chalcogenide cells, another k-point moved the value at 300 K by up to 4%, and the recommended 500 eV by about 1% at most. Leaving out the Born charges' forces lowered it by 2 to 6%. VASP's force constants, with our own sum, gave 7% more in one cell. Twice the atoms moved GeSe₂'s by −1 ± 3%.", "cautions": ["Some of these results are doubtful; see the notes after them."], "at_300_k_w_per_m_k": 0.143, "its_standard_error_over_the_cells": 0.003, "by_cell_at_300_k_w_per_m_k": {"1": 0.138, "2": 0.15, "3": 0.143, "4": 0.133, "5": 0.15, "6": 0.145}, "thermal_diffusivity_at_300_k_mm2_per_s": 0.122, "by_temperature_w_per_m_k": {"100 K": 0.136, "150 K": 0.14, "200 K": 0.142, "250 K": 0.143, "300 K": 0.143, "400 K": 0.144, "500 K": 0.144, "600 K": 0.144}, "notes_on_the_results": {"cautions": ["In cells 2, 3, 5 and 6, some interpolated modes away from Γ are imaginary, and are left out."]}}, "minimum_thermal_conductivity": {"method": "Cahill and Pohl's formula, for comparison, with the speeds of sound from Voigt's averages of VASP's r²SCAN+rVV10 elastic constants. For those a learned potential proposed how the ions follow a strain.", "known_error": "It reads high. For about 35 chalcogenides, the value at 300 K was a median 1.3 times the measured one, and 1.1 to 2.1 for eight in ten. Such cells' Young's moduli average about 14% under the measured ones, so the speeds are probably a little low.", "longitudinal_and_transverse_speeds_km_per_s": [2.22, 1.17], "at_300_k_w_per_m_k": 0.24, "at_high_temperature_w_per_m_k": 0.24}, "thermodynamics": {"method": "Our harmonic sums over the same r²SCAN+rVV10 modes of our DFT code, at constant volume.", "known_error": "They weren't checked against measurements. They leave out anharmonicity, expansion, the glass transition and the configurational entropy.", "heat_capacity_j_per_g_k": {"100 K": 0.175, "150 K": 0.192, "200 K": 0.199, "250 K": 0.202, "300 K": 0.204, "400 K": 0.206, "500 K": 0.207, "600 K": 0.208}, "vibrational_entropy_at_300_k_j_per_k_and_mole_of_atoms": 50.3, "zero_point_energy_mev_per_atom": 17.4}, "vibrations": {"method": "Our sums over the same harmonic r²SCAN+rVV10 modes and Allen–Feldman diffusivities of our DFT code, with the cells pooled. A participation ratio is 1 where all atoms share a mode's energy equally.", "known_error": "They weren't checked against measurements. In four cells of various glasses, VASP's wavenumbers agreed within about 5 cm⁻¹ (root mean square). So small a cell describes the lowest band poorly, and overstates a localised mode's participation ratio.", "columns": ["per cent of the modes", "their mean diffusivity in mm²/s", "per cent of the conductivity at 300 K", "their mean participation ratio at Γ"], "by_wavenumber_per_cm": {"0 to 20": [4.0, 0.47, 15.8, 0.43], "20 to 40": [13.3, 0.26, 29.0, 0.49], "40 to 60": [16.8, 0.176, 24.6, 0.49], "60 to 80": [15.6, 0.122, 15.8, 0.43], "80 to 100": [11.4, 0.075, 7.0, 0.3], "100 to 120": [7.7, 0.049, 3.1, 0.2], "120 to 140": [7.6, 0.037, 2.3, 0.17], "140 to 160": [7.7, 0.023, 1.4, 0.13], "160 to 180": [6.8, 0.014, 0.7, 0.09], "180 to 200": [5.9, 0.008, 0.4, 0.06], "200 to 220": [2.3, 0.003, 0.1, 0.04], "220 to 240": [0.7, 0.0, 0.0, 0.02], "240 to 260": [0.2, 0.0, 0.0, 0.03]}}, "run_times": ["r²SCAN+rVV10 relaxation, perturbation theory and Allen–Feldman sums in our DFT code, 6 runs (100 atoms): 2,988 to 3,827 s each on 16 vCPUs (AMD EPYC)."]}